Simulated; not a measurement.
{"formula": "LaGaAl", "space_group": "Pnma", "property": "orbital make-up of the electronic states", "method": {"name": "r²SCAN, with Löwdin's projections of the states", "program": "our DFT code", "known_error": "In our tests on 61 crystals, our DFT code and VASP agreed within 0.05 eV on a centre and 1 point on a share nine times in ten, but another choice of orbitals often changes a share by 10 to 60% of itself, and typically moves a centre by 0.1 eV, or by 0.3 for an early metal's d and 0.7 for a metal's p."}, "notes": ["Our DFT code projects the states on free atoms' orbitals, made orthogonal by Löwdin's method, and our own script averages over energy, so counts and shares are approximate.", "A shell's centre is the mean energy of the middle 80% of its filled states, over all its element's atoms, and its marks are the means around their 10% and 90% points. Its count includes its share of the bonds, so a formally empty shell has one too.", "Energies are from the Fermi level, and states are counted down to −12 eV, or −17 for La 5d, Ga 4s, Ga 4p and Al 3p. A shell may have gaps between its marks, so its centre is a mean and needn't be a level. Weight in a distant band can pull a mark far out, and the centre too.", "Densities of states are of both spins, and are converged to about 5%, except beside narrow peaks and in dips. Those at the Fermi level are averaged over about 0.1 eV, so beside a steep edge they take in its tail.", "The rest of the states lies in shells that aren't named, such as most elements' outer s, or in no orbital, as between the atoms. Most metals' empty p shells aren't projected on, so their neighbours' counts and shares take in part of that weight.", "The d shell of La is wide enough to take in part of the neighbours' states, so its weight in the filled states and at the Fermi level can be too high.", "The f shell of La is empty in the free atom, so its count is mixed in from other states, and its weight in the filled states and at the Fermi level depends much on the projection."], "structure": {"cell": {"a": 7.367, "b": 4.345, "c": 8.8}, "sites": [["La", "4c", 0.008, 0.25, 0.1834], ["Ga", "4c", 0.2942, 0.25, 0.906], ["Al", "4c", 0.1558, 0.25, 0.5663]], "relaxed_in": "r²SCAN", "starting_structure": "a calculated one from the Alexandria database"}, "values": {"filled_shells": {"La 5d": {"electrons_per_atom": 2.2, "centre_eV": -1.97, "lower_mark_eV": -6.0, "upper_mark_eV": -0.3}, "La 4f": {"electrons_per_atom": 0.1, "centre_eV": -1.49, "lower_mark_eV": -4.3, "upper_mark_eV": -0.2}, "Ga 4s": {"electrons_per_atom": 1.1, "centre_eV": -6.45, "lower_mark_eV": -8.4, "upper_mark_eV": -2.8}, "Ga 4p": {"electrons_per_atom": 2.2, "centre_eV": -2.41, "lower_mark_eV": -5.6, "upper_mark_eV": -0.7}, "Al 3p": {"electrons_per_atom": 1.9, "centre_eV": -2.85, "lower_mark_eV": -7.2, "upper_mark_eV": -0.7}}, "states_at_the_fermi_level_per_eV_per_atom": 0.54, "mean_states_per_eV_per_atom_in_ranges_from_the_fermi_level": {"−1.5 to 0 eV": 0.57, "−0.3 to 0 eV": 0.45, "0 to 0.3 eV": 0.67, "0 to 1.5 eV": 0.64}, "shares_at_the_fermi_level_percent": {"La 5d": 58, "Al 3p": 14, "Ga 4p": 14, "La 4f": 4, "Ga 4s": 2, "the rest": 7}, "states_at_the_fermi_level_per_eV_per_atom_of_its_element": {"La 5d": 0.94, "La 4f": 0.073, "Ga 4s": 0.03, "Ga 4p": 0.23, "Al 3p": 0.23}}, "ground_state": {"method": "r²SCAN", "program": "our DFT code", "energy_above_hull_meV_per_atom": 77, "magnetic_order": "none"}, "notes_on_the_results": {"notes": ["Within 1.5 eV of the Fermi level the density of states, per eV and atom and averaged over about 0.1 eV, is highest (0.93) at the upper end of that range. Within 1.5 eV of the Fermi level it is lowest (0.29) at +0.60 eV.", "The remaining notes are on the crystal's structure and ground state.", "The crystal lies 77 meV per atom above another structure of this formula, one built by analogy with a form of NdGaAl, in space group P-6m2."]}, "run_times": {"this_property": ["Our DFT code, r²SCAN single point with density of states (12 atoms, 160 k-points, 1,080-point k-mesh for the density of states): 52 s on 16 vCPUs (Intel Xeon)."]}}